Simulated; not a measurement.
{"material": "HfO2 with Tm on 6.25% of the cation sites and compensating vacancies on 1.56% of the O sites, stress-free", "series": ["HfO2 with 2 X on cation sites and 1 anion vacancy, in a cell of 32 formula units, stress-free: the element X changes", "Fluorite oxides with 2 Tm on cation sites and 1 anion vacancy, in a cell of 32 formula units, stress-free: the host changes", "HfO2 with 2n Tm on cation sites and n anion vacancies, in a cell of 32 formula units, stress-free: the number n changes"], "method": "Plane-wave PAW DFT in our DFT code, with static nuclei, in a neutral periodic cell of 32 formula units, Hf30Tm2O63. Structures were searched with the learned potential PET-MAD, which also proposed the steps, and relaxed on r²SCAN+rVV10's forces at the k-point (¼, ¼, ¼). Values in r²SCAN, PBEsol and LDA are each relaxed again in that functional, on its own lattice, and HSE06's are single points on the r²SCAN+rVV10 structures. Energies, gaps and charges are taken on four k-points that include Γ, after a search for lower electronic states, which also tries spin in the main method, and in the others if the gap is narrow. A gap is between the last filled and the first empty level there, a defect's included. The smooth cutoff is centred at 570 eV, or 510 eV in HSE06. The cell's edges are free and its angles held. The polar phase's long axis is a, its polar and spacer layers alternate along b, and its polar axis is c. Space groups are those of the pure oxides. The starting state was tested for a plateau by relaxing its atoms further, towards 0.001 eV/Å, and then its cell if they moved, and any fall of over 0.5 meV per formula unit was kept. The reversed states and any minimum on a route weren't tested so. The cations are in one fixed quasi-random arrangement. The 4f shell of Tm is held in the core. Coordinations are Hoppe's effective ones, with their weighted bond lengths. The dopants' and vacancies' sites aren't searched again in the reversed state, so it can differ in energy. Uniform reversal is a climbing elastic band on which the rows of anions along c are held in step, as is the ions' net shift along a and b. The atoms are otherwise free. A barrier is its top over the starting state. That top wasn't tested for a second unstable direction, so a lower way may lie beside it. The polarisation is half the charge that a reversal moves along c, by Berry phases. Those phases, and the images' and the reversed state's energies, are at (¼, ¼, ¼). The steepest slope is the field along c at which the band's own path would run downhill throughout. Nothing is relaxed in a field, so it only estimates the intrinsic coercive field. Real films switch by nuclei and moving walls, at lower fields. The free path holds no atoms, and its barrier depends on the cell's size. It was searched with PET-MAD, on which its way between the saddles rests. The other methods have only the saddle that is highest in the main one.", "known_errors": ["The checks against measurements give mean differences, for r²SCAN+rVV10 unless another method is named. Our marks were set beforehand. A value's is in brackets, and changes between compositions or stresses have to be within 50% of their size, with 80% going the right way.", "The polarisation by the tetragonal route, against spontaneous ones inferred from Y-doped HfO2 films: 12% off on 3 values (mark 20%). This met our marks.", "That polarisation, against √3 times the remanent one of (111) HfO2 films with Ce, Y or Zr: 2.1 times as large on 5 values (mark 20%); the changes are 46% off; 2 of 2 go the right way. This missed our marks. A remanent value counts only the part of a film that is polar and switches.", "The steepest slope of a uniform reversal's energy against its polarisation, on the route where it's least, against the coercive fields along c of (111) HfO2 films with Ce, Y or Zr: 7.7 times as large on 5 values (mark 50%). This missed our marks. Films switch by nuclei and moving walls.", "Barriers have no measured values. Other dopants weren't checked, nor the effects of vacancies or strain.", "VASP's r²SCAN+rVV10 differs by 4% on 22 barriers (of 74 meV per formula unit on average).", "In undoped crystals, on 24 barriers (of 106 meV per formula unit on average), the differences from the RPA are 5% for r²SCAN+rVV10, 7% for r²SCAN, 5% for PBEsol, 9% for LDA and 12% for HSE06.", "The free path is searched twice, the second time harder, and the lower sound one is kept. ", "Our DFT code warns that the Berry phases' mesh is coarse, but 2×2×4 k-points changed 15 polarisations by 0.3% at most.", "Another quasi-random arrangement of the dopants changed 48 uniform barriers by 11% on average, and 37 meV per formula unit at most."], "starting_state": {"r²SCAN+rVV10": {"a_b_c_A": [5.242, 5.031, 5.07], "volume_per_cation_site_A3": 33.42, "by_element": {"Tm": {"coordination": 6.3, "bond_A": 2.235, "bader_charge_e": 2.2}, "Hf": {"coordination": 6.7, "bond_A": 2.129, "bader_charge_e": 2.73}, "O": {"coordination": 3.4, "bond_A": 2.132, "bader_charge_e": -1.37}}, "mean_anion_shifts_from_fluorite_A": {"tetragonal_along_a": 0.342, "polar_along_c": 0.273, "antipolar_along_c": 0.273}}, "gap_eV": {"r²SCAN+rVV10": 3.81, "HSE06": 4.94}}, "uniform_reversal": {"by the tetragonal structure": {"motion": "The threefold oxygens go back through their fluorite sites, and the same layers end polar.", "barrier_meV_per_formula_unit": {"r²SCAN+rVV10": 66.0, "r²SCAN": 70.3, "PBEsol": 61.7, "LDA": 60.4, "HSE06": 60.6}, "polarisation_uC_per_cm2": {"r²SCAN+rVV10": 49.6, "r²SCAN": 47.9, "PBEsol": 49.9, "LDA": 52.1}, "steepest_slope_as_a_field_there_and_back_MV_per_cm": {"r²SCAN+rVV10": [16.8, 13.2], "r²SCAN": [16.7, 16.0], "PBEsol": [15.9, 12.5], "LDA": [17.3, 13.1]}, "reversed_state's_energy_meV_per_formula_unit": {"r²SCAN+rVV10": 14.3, "r²SCAN": 14.0, "PBEsol": 12.9, "LDA": 12.9}, "r²SCAN+rVV10": {"tetragonal_minimum": "a distorted one, in which only 53% of the Hf and Zr that could have eight bonds keep them", "anions'_mean_travel_against_the_cations_A": 0.54, "effective_charge_of_an_anion_over_that_travel_e": -1.95, "images": {"charge_switched_uC_per_cm2": [0.0, 6.4, 13.1, 20.6, 28.8, 38.4, 44.9, 54.6, 68.9, 77.1, 85.0, 92.5, 99.2], "energy_meV_per_formula_unit": [0.0, 10.0, 32.7, 53.8, 61.2, 55.0, 49.8, 55.9, 65.9, 60.3, 43.6, 23.4, 14.3], "largest_force_left_eV_per_A": 0.08}}, "top": {"r²SCAN+rVV10": {"a_b_c_A": [5.202, 5.07, 5.075], "volume_per_cation_site_A3": 33.46, "by_element": {"Tm": {"coordination": 6.8, "bond_A": 2.251, "bader_charge_e": 2.21}, "Hf": {"coordination": 6.3, "bond_A": 2.123, "bader_charge_e": 2.73}, "O": {"coordination": 3.2, "bond_A": 2.131, "bader_charge_e": -1.37}}, "mean_anion_shifts_from_fluorite_A": {"tetragonal_along_a": 0.281, "polar_along_c": -0.096, "antipolar_along_c": -0.081}}, "gap_eV": {"r²SCAN+rVV10": 4.42, "HSE06": 5.55}}}, "with the layers changing roles": {"motion": "The spacer layers turn polar as the polar ones turn into spacers. Halfway is the Pbcn structure, or the tetragonal one where the antipolar shift vanishes.", "barrier_meV_per_formula_unit": {"r²SCAN+rVV10": 98.7, "r²SCAN": 71.3, "PBEsol": 94.8, "HSE06": 58.2}, "HSE06_along_the_band": {"about": "The r²SCAN+rVV10 top is image 8, where the start is 0. HSE06 was run on each inner image whose r²SCAN+rVV10 energy over the start is positive and exceeds 80% of HSE06's at that top, and its highest counts as its top. Its own path wasn't relaxed.", "energy_by_image_meV_per_formula_unit": {"2": 34.1, "3": 50.3, "4": 44.8, "5": 36.2, "6": 32.6, "7": 42.3, "8": 54.6, "9": 58.2, "10": 42.6}}, "another_way": "In r²SCAN+rVV10 this band keeps an antipolar shift halfway, as the Pbcn structure does. A second band to the same state, begun by the tetragonal structure, has a barrier of 66.2 meV per formula unit. So this route's other values aren't for the lowest way to that state.", "polarisation_uC_per_cm2": {"r²SCAN+rVV10": 49.8, "r²SCAN": 47.7, "PBEsol": 49.6, "LDA": 51.9}, "steepest_slope_as_a_field_there_and_back_MV_per_cm": {"r²SCAN+rVV10": [17.5, 15.3], "r²SCAN": [14.1, 12.2], "PBEsol": [16.8, 14.5]}, "reversed_state's_energy_meV_per_formula_unit": {"r²SCAN+rVV10": 14.6, "r²SCAN": 14.4, "PBEsol": 15.2, "LDA": 16.4}, "no_field": "In LDA the band takes another way, or is too irregular for one.", "antipolar_shift_near_halfway_A": {"r²SCAN+rVV10": 0.36, "r²SCAN": 0.38, "PBEsol": 0.36, "LDA": 0.01}, "r²SCAN+rVV10": {"anions'_mean_travel_against_the_cations_A": 0.543, "effective_charge_of_an_anion_over_that_travel_e": -1.94, "images": {"charge_switched_uC_per_cm2": [0.0, 9.6, 20.4, 30.9, 40.9, 45.7, 49.4, 52.3, 58.2, 67.5, 78.3, 89.7, 99.7], "energy_meV_per_formula_unit": [0.0, 15.9, 54.2, 84.1, 93.7, 92.6, 92.1, 95.4, 98.8, 90.1, 61.7, 27.7, 14.6], "largest_force_left_eV_per_A": 0.06}}, "top": {"r²SCAN+rVV10": {"a_b_c_A": [5.514, 5.014, 5.14], "volume_per_cation_site_A3": 35.52, "by_element": {"Tm": {"coordination": 5.7, "bond_A": 2.222, "bader_charge_e": 2.21}, "Hf": {"coordination": 5.7, "bond_A": 2.082, "bader_charge_e": 2.73}, "O": {"coordination": 2.9, "bond_A": 2.089, "bader_charge_e": -1.37}}, "mean_anion_shifts_from_fluorite_A": {"tetragonal_along_a": 0.472, "polar_along_c": -0.051, "antipolar_along_c": 0.313}}, "gap_eV": {"r²SCAN+rVV10": 4.01, "HSE06": 5.15}}}, "across the cation planes": {"motion": "The threefold oxygens go on through a plane of cations, by the Pbcm structure. That moves charge the opposite way to the other two routes.", "barrier_meV_per_formula_unit": {"r²SCAN+rVV10": 166.0, "r²SCAN": 178.1, "PBEsol": 166.6, "LDA": 164.0, "HSE06": 194.9}, "polarisation_uC_per_cm2": {"r²SCAN+rVV10": 67.2, "r²SCAN": 68.4, "PBEsol": 67.0, "LDA": 66.9}, "steepest_slope_as_a_field_there_and_back_MV_per_cm": {"r²SCAN+rVV10": [19.1, 17.9], "r²SCAN": [19.7, 19.2], "PBEsol": [19.0, 18.5], "LDA": [19.8, 18.7]}, "reversed_state's_energy_meV_per_formula_unit": {"r²SCAN+rVV10": 2.8, "r²SCAN": 2.9, "PBEsol": 2.6, "LDA": 2.5}, "r²SCAN+rVV10": {"anions'_mean_travel_against_the_cations_A": 0.701, "effective_charge_of_an_anion_over_that_travel_e": -2.03, "images": {"charge_switched_uC_per_cm2": [0.0, 7.5, 17.7, 31.2, 48.0, 67.1, 85.8, 102.6, 116.7, 127.1, 134.4], "energy_meV_per_formula_unit": [0.0, 9.9, 46.3, 96.8, 144.8, 165.9, 145.7, 96.4, 44.2, 12.0, 2.8], "largest_force_left_eV_per_A": 0.07}}, "top": {"r²SCAN+rVV10": {"a_b_c_A": [5.274, 4.984, 4.973], "volume_per_cation_site_A3": 32.68, "by_element": {"Tm": {"coordination": 6.2, "bond_A": 2.247, "bader_charge_e": 2.2}, "Hf": {"coordination": 6.1, "bond_A": 2.112, "bader_charge_e": 2.71}, "O": {"coordination": 3.1, "bond_A": 2.105, "bader_charge_e": -1.36}}, "mean_anion_shifts_from_fluorite_A": {"tetragonal_along_a": 0.357, "polar_along_c": 0.612, "antipolar_along_c": 0.613}}, "gap_eV": {"r²SCAN+rVV10": 3.7, "HSE06": 4.74}}}}, "easiest_uniform_route": {"r²SCAN+rVV10": "by the tetragonal structure or with the layers changing roles (within 2 meV)", "note": "r²SCAN+rVV10 counts the second band with the layers changing roles. The other methods have only the first bands."}, "lowest_free_path_found": {"search": "PET-MAD relaxed 14 paths, towards 3 reversed states. The one that was kept, by its r²SCAN+rVV10 top, began as the route across the cation planes, taken by single rows of oxygen. It has 9 high summits in PET-MAD, of which r²SCAN+rVV10 refined 2. No path began from the second, lower band with the layers changing roles, which might have led to a lower one.", "barrier_meV_per_formula_unit": {"r²SCAN+rVV10": 52.4, "r²SCAN": 56.8, "PBEsol": 51.5, "LDA": 50.7, "HSE06": 62.1}, "PET-MAD": {"deepest_well_on_the_way_under_both_polar_states_meV_per_formula_unit": 10}, "r²SCAN+rVV10": {"barrier_eV_per_cell": 1.68, "barrier_over_the_lowest_uniform_one": 0.79, "rows_of_oxygen_at_the_top": {"under a fifth of the way": 6, "on their way": 2, "over four fifths of the way": 0}}, "top": {"r²SCAN+rVV10": {"a_b_c_A": [5.232, 5.009, 5.06], "volume_per_cation_site_A3": 33.16, "by_element": {"Tm": {"coordination": 6.2, "bond_A": 2.241, "bader_charge_e": 2.19}, "Hf": {"coordination": 6.6, "bond_A": 2.128, "bader_charge_e": 2.72}, "O": {"coordination": 3.4, "bond_A": 2.129, "bader_charge_e": -1.37}}, "mean_anion_shifts_from_fluorite_A": {"tetragonal_along_a": 0.35, "polar_along_c": 0.42, "antipolar_along_c": 0.423}}, "gap_eV": {"r²SCAN+rVV10": 3.78, "HSE06": 4.9}}}, "changes": {"from": "HfO2, stress-free", "the barrier to uniform reversal by the tetragonal structure, in meV per formula unit": {"r²SCAN+rVV10": -19.6, "r²SCAN": -14.3, "PBEsol": -18.1, "LDA": -18.5, "HSE06": -19.6, "methods_agree_on_the_sign": "yes"}, "the barrier to uniform reversal with the layers changing roles, in meV per formula unit": {"r²SCAN+rVV10": 5.9, "r²SCAN": 5.8, "PBEsol": 4.5, "HSE06": 6.2, "methods_agree_on_the_sign": "yes among these, but there is no value in LDA"}, "the barrier to uniform reversal across the cation planes, in meV per formula unit": {"r²SCAN+rVV10": -1.7, "r²SCAN": -3.9, "PBEsol": -3.9, "LDA": -2.2, "HSE06": -5.2, "methods_agree_on_the_sign": "too close to tell"}, "the barrier on the lowest free path found, in meV per formula unit": {"r²SCAN+rVV10": -8.5, "r²SCAN": -8.6, "PBEsol": -8.5, "LDA": -9.0, "methods_agree_on_the_sign": "yes"}, "the polarisation that reverses by the tetragonal structure, in μC/cm²": {"r²SCAN+rVV10": -4.3, "r²SCAN": -4.3, "PBEsol": -4.5, "LDA": -4.8, "methods_agree_on_the_sign": "yes"}, "the polarisation that reverses across the cation planes, in μC/cm²": {"r²SCAN+rVV10": -1.0, "r²SCAN": -0.9, "PBEsol": -0.7, "LDA": -0.5, "methods_agree_on_the_sign": "yes"}}, "r²SCAN+rVV10_structure_at_the_top_by_the_tetragonal_structure": {"cell_A": [[10.405, 0.0, 0.0], [0.0, 10.139, 0.0], [0.0, 0.0, 10.151]], "fractional_positions": {"Tm": "0.9900 0.0088 0.0263; 0.2492 0.5097 0.2755", "Hf": "0.9936 0.0039 0.5271; 0.0159 0.2526 0.2692; 0.0020 0.2571 0.7753; 0.9934 0.5132 0.0292; 0.9925 0.5013 0.5255; 0.0087 0.7534 0.2727; 0.0024 0.7493 0.7796; 0.2470 0.9989 0.2694; 0.2556 0.9969 0.7661; 0.2385 0.2364 0.0031; 0.2421 0.2440 0.5228; 0.2611 0.5069 0.7776; 0.2450 0.7539 0.0192; 0.2376 0.7387 0.5247; 0.4953 0.0027 0.0193; 0.4889 0.9946 0.5153; 0.5079 0.2388 0.2821; 0.4985 0.2475 0.7722; 0.5163 0.5104 0.0152; 0.4959 0.4988 0.5213; 0.5089 0.7382 0.2760; 0.5046 0.7510 0.7676; 0.7605 0.0064 0.2847; 0.7582 0.0097 0.7767; 0.7366 0.2471 0.0359; 0.7451 0.2467 0.5332; 0.7595 0.5016 0.2801; 0.7599 0.5088 0.7785; 0.7412 0.7602 0.0259; 0.7464 0.7498 0.5258", "O": "0.1449 0.1273 0.1428; 0.0985 0.1091 0.3856; 0.1496 0.1027 0.6323; 0.1101 0.1240 0.8861; 0.1139 0.3734 0.1248; 0.1582 0.3528 0.3809; 0.0834 0.3473 0.6178; 0.1611 0.3615 0.8655; 0.1411 0.6301 0.1341; 0.1012 0.6181 0.3944; 0.1486 0.5997 0.6387; 0.1079 0.6161 0.8886; 0.1007 0.8712 0.1434; 0.1634 0.8601 0.3842; 0.0858 0.8519 0.6290; 0.1547 0.8636 0.8784; 0.3926 0.1648 0.1329; 0.3524 0.1305 0.3910; 0.3988 0.1266 0.6421; 0.3539 0.1247 0.8855; 0.4108 0.3866 0.3729; 0.3421 0.3780 0.6362; 0.4014 0.3785 0.9091; 0.4004 0.6162 0.1463; 0.3631 0.6413 0.4045; 0.3987 0.6239 0.6521; 0.3607 0.6329 0.8991; 0.3367 0.9048 0.1124; 0.4125 0.8944 0.3592; 0.3405 0.8792 0.6214; 0.4060 0.8867 0.8715; 0.6386 0.1108 0.1545; 0.6076 0.1146 0.4060; 0.6451 0.1289 0.6594; 0.5986 0.1400 0.9073; 0.5823 0.3666 0.1433; 0.6599 0.3615 0.3922; 0.5910 0.3736 0.6464; 0.6592 0.3879 0.9028; 0.6530 0.6180 0.1463; 0.6079 0.6114 0.3968; 0.6491 0.6242 0.6486; 0.6102 0.6367 0.8949; 0.5797 0.8548 0.1274; 0.6570 0.8595 0.3821; 0.5908 0.8698 0.6332; 0.6498 0.8884 0.8944; 0.8830 0.1424 0.1611; 0.8538 0.1287 0.4127; 0.8987 0.1303 0.6553; 0.8479 0.1449 0.9004; 0.8451 0.3920 0.1284; 0.9109 0.3865 0.3778; 0.8410 0.3877 0.6360; 0.9154 0.3996 0.8780; 0.8970 0.6331 0.1581; 0.8531 0.6274 0.4074; 0.8983 0.6316 0.6540; 0.8560 0.6361 0.9077; 0.8371 0.8874 0.1391; 0.9090 0.8854 0.3825; 0.8365 0.8938 0.6273; 0.8970 0.8843 0.8756"}}, "notes_on_the_results": {"doubts": ["In LDA the band with the layers changing roles settled on another way than in r²SCAN+rVV10, so its top (59.2 meV per formula unit) isn't counted as this route's barrier."]}, "run_times": ["tighter r²SCAN+rVV10 relaxations of the phases in our DFT code, 15 runs (95 atoms): 66 to 136 s each on 8 vCPUs (AMD EPYC 9755, Intel Xeon 6975P-C).", "one route's r²SCAN+rVV10 relaxations and elastic bands in our DFT code, with starts and steps from PET-MAD, 5 runs (95 atoms): 941 to 1,843 s each on 8 vCPUs (AMD EPYC 9755, Intel Xeon 6975P-C).", "a search for paths with PET-MAD, and its r²SCAN+rVV10 saddles in our DFT code, 2 runs (95 atoms): 1,601 to 1,925 s each on 16 vCPUs (AMD EPYC 9755, Intel Xeon 6975P-C).", "r²SCAN+rVV10 single points in our DFT code, with a search for lower electronic states and Bader charges (95 atoms): 2,581 s on 8 vCPUs (AMD EPYC 9755).", "the phases, bands and saddle relaxed again in r²SCAN, in our DFT code, with steps from PET-MAD (95 atoms): 3,668 s on 8 vCPUs (AMD EPYC 9755).", "tighter r²SCAN relaxations of the phases in our DFT code (95 atoms): 306 s on 8 vCPUs (AMD EPYC 9755).", "r²SCAN single points in our DFT code, with a search for lower electronic states (95 atoms): 1,073 s on 8 vCPUs (AMD EPYC 9755).", "the phases, bands and saddle relaxed again in PBEsol, in our DFT code, with steps from PET-MAD (95 atoms): 2,074 s on 8 vCPUs (AMD EPYC 9755).", "tighter PBEsol relaxations of the phases in our DFT code (95 atoms): 260 s on 8 vCPUs (AMD EPYC 9755).", "PBEsol single points in our DFT code, with a search for lower electronic states (95 atoms): 675 s on 8 vCPUs (AMD EPYC 9755).", "the phases, bands and saddle relaxed again in LDA, in our DFT code, with steps from PET-MAD (95 atoms): 3,383 s on 8 vCPUs (AMD EPYC 9755).", "tighter LDA relaxations of the phases in our DFT code (95 atoms): 201 s on 8 vCPUs (AMD EPYC 9755).", "LDA single points in our DFT code, with a search for lower electronic states (95 atoms): 534 s on 8 vCPUs (AMD EPYC 9755).", "HSE06 single points in our DFT code, with a search for lower electronic states, 2 runs (95 atoms): 84 to 92 s each on one H100.", "r²SCAN+rVV10 single points in our DFT code, with a search for lower electronic states and Berry phases (95 atoms): 2,729 s on 8 vCPUs (AMD EPYC 9755).", "r²SCAN single points in our DFT code, with a search for lower electronic states and Berry phases (95 atoms): 3,205 s on 8 vCPUs (AMD EPYC 9755).", "PBEsol single points in our DFT code, with a search for lower electronic states and Berry phases (95 atoms): 1,649 s on 8 vCPUs (AMD EPYC 9755).", "LDA single points in our DFT code, with a search for lower electronic states and Berry phases (95 atoms): 1,910 s on 8 vCPUs (AMD EPYC 9755).", "r²SCAN+rVV10 single points in our DFT code, with a search for lower electronic states, 3 runs (95 atoms): 271 to 428 s each on 8 vCPUs (AMD EPYC 9755, Intel Xeon 6975P-C)."]}